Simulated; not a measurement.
{"series": "On fluorinated rutile SnO₂(110), with 9.3 F per nm², one Sn atom takes one hfac after another", "what_changes": "their number", "about": "These values are gathered from the members' own records, and the series may have further members that aren't given here. A pair of members is compared in the methods that have both. The methods disagree on it if two put it in opposite orders, each by more than any stated margin, and it's otherwise too close to tell if one is within that margin. Signs are counted likewise. A percentage is null where the mean size is within the margin. Agreement between methods doesn't show that they're right.", "quantities": [{"quantity": "the energy to take up the last ligand from its acid, in eV", "methods_and_checks": ["A model of a step in thermal atomic layer etching. Materials and reagents are varied systematically, so this pair needn't be a known or workable etch. Each value is the energy of its equation's right side less the left, so a large positive one is a very unfavourable step. What isn't in square brackets is a gas. Each gas is the one written molecule, though some would condense or form dimers, as those of Al and Ga do strongly. Plane-wave PAW DFT, with no zero-point terms. Learned potentials proposed the structures, r²SCAN+rVV10 converged them, and any other method is a single point on those. RPBE has no dispersion term, so can put a state that dispersion binds, as it does a large adsorbed molecule, far too high. This sort missed our check against the temperatures at which chlorosilanes and TiCl₄ begin to etch fluoride powders, which tests only an order. Over 17 cases, the energy of an atom's whole removal from one flat face in r²SCAN+rVV10 put 28 of 38 like pairs (74%) in the measured order, where the mark was 75% and chance gives 50%. Those cases rest on seven slabs, and no other ligand or sort of surface was tested. With two or more ligands on the atom, one search alone can miss a far lower form. "], "members": [{"member": "1", "note": "[surface] + Hhfac → [Sn with 1 hfac] + HF. hfac is hexafluoroacetylacetonate. Its own record lists a doubt.", "r²SCAN+rVV10": 0.27, "HSE06-D3(BJ)": 0.39, "rev-vdW-DF2": 0.42, "RPBE": 1.44}, {"member": "2", "note": "[Sn with 1 hfac] + Hhfac → [Sn with 2 hfac] + HF. With 2 hfac, 2 of the surface's own O have changed site. That state's energy includes this, on which the methods can differ much. With 2 hfac, the Sn atom has moved 2.0 Å from its site, and is already partly removed. hfac is hexafluoroacetylacetonate. By a learned potential, the surface with 2 hfac on its Sn atom and 2 F fewer is metastable by about 1.1 eV. Its own record lists a doubt.", "r²SCAN+rVV10": 0.64, "HSE06-D3(BJ)": 0.7, "rev-vdW-DF2": 0.69, "RPBE": 1.23}, {"member": "3", "note": "[Sn with 2 hfac] + Hhfac → [Sn with 3 hfac] + HF. With 2 hfac, 2 of the surface's own O have changed site. That state's energy includes this, on which the methods can differ much. With 2 hfac, the Sn atom has moved 2.0 Å from its site, and is already partly removed. With 3 hfac, 2 of the surface's own O have changed site. That state's energy includes this, on which the methods can differ much. With 3 hfac, the Sn atom has moved 6.3 Å from its site, and is already partly removed. hfac is hexafluoroacetylacetonate. By a learned potential, the surface with 3 hfac on its Sn atom and 3 F fewer is metastable by about 1.4 eV. Its own record lists a doubt.", "r²SCAN+rVV10": 0.3, "HSE06-D3(BJ)": 0.57, "rev-vdW-DF2": 0.46, "RPBE": 1.44, "ωB97M-V": 0.22}, {"member": "4", "note": "[Sn with 3 hfac] + Hhfac → [Sn with 4 hfac] + HF. With 3 hfac, 2 of the surface's own O have changed site. That state's energy includes this, on which the methods can differ much. With 3 hfac, the Sn atom has moved 6.3 Å from its site, and is already partly removed. With 4 hfac, 2 of the surface's own O have changed site. That state's energy includes this, on which the methods can differ much. With 4 hfac, the Sn atom has moved 5.6 Å from its site, and is already partly removed. hfac is hexafluoroacetylacetonate. By a learned potential, the surface with 3 hfac on its Sn atom and 3 F fewer is metastable by about 1.4 eV. Its own record lists a doubt.", "r²SCAN+rVV10": 1.0, "HSE06-D3(BJ)": 1.5, "rev-vdW-DF2": 1.15, "RPBE": 3.0, "ωB97M-V": 1.03}], "agreement": {"margin": 0.03, "all methods but RPBE": {"on_each_member's_sign": {"agree": 4, "disagree": 0}, "on_each_pair's_order": {"agree": 5, "disagree": 0, "too_close_to_tell": 1}}, "all methods": {"on_each_member's_sign": {"agree": 4, "disagree": 0}, "on_each_pair's_order": {"agree": 3, "disagree": 2, "too_close_to_tell": 1}}, "HSE06-D3(BJ) against r²SCAN+rVV10": {"on_each_member's_sign": {"agree": 4, "disagree": 0}, "on_each_pair's_order": {"agree": 5, "disagree": 0, "too_close_to_tell": 1}, "mean_difference": 0.237, "mean_absolute_difference_as_percent_of_the_mean_size": 43.0, "mean_absolute_difference_in_changes_between_members_as_percent_of_their_mean_size": 58.1}, "rev-vdW-DF2 against r²SCAN+rVV10": {"on_each_member's_sign": {"agree": 4, "disagree": 0}, "on_each_pair's_order": {"agree": 5, "disagree": 0, "too_close_to_tell": 1}, "mean_difference": 0.127, "mean_absolute_difference_as_percent_of_the_mean_size": 23.1, "mean_absolute_difference_in_changes_between_members_as_percent_of_their_mean_size": 13.0}, "ωB97M-V against r²SCAN+rVV10": {"on_each_member's_sign": {"agree": 2, "disagree": 0}, "on_each_pair's_order": {"agree": 1, "disagree": 0}, "mean_difference": -0.025, "mean_absolute_difference_as_percent_of_the_mean_size": 8.5, "mean_absolute_difference_in_changes_between_members_as_percent_of_their_mean_size": 15.7}, "RPBE against r²SCAN+rVV10": {"on_each_member's_sign": {"agree": 4, "disagree": 0}, "on_each_pair's_order": {"agree": 3, "disagree": 2, "too_close_to_tell": 1}, "mean_difference": 1.22, "mean_absolute_difference_as_percent_of_the_mean_size": 221.7, "mean_absolute_difference_in_changes_between_members_as_percent_of_their_mean_size": 168.4}}}, {"quantity": "the energy for the atom to leave with its ligands, in eV", "methods_and_checks": ["A model of a step in thermal atomic layer etching. Materials and reagents are varied systematically, so this pair needn't be a known or workable etch. Each value is the energy of its equation's right side less the left, so a large positive one is a very unfavourable step. What isn't in square brackets is a gas. Each gas is the one written molecule, though some would condense or form dimers, as those of Al and Ga do strongly. Plane-wave PAW DFT, with no zero-point terms. Learned potentials proposed the structures, r²SCAN+rVV10 converged them, and any other method is a single point on those. RPBE has no dispersion term, so can put a state that dispersion binds, as it does a large adsorbed molecule, far too high. This sort missed our check against the temperatures at which chlorosilanes and TiCl₄ begin to etch fluoride powders, which tests only an order. Over 17 cases, the energy of an atom's whole removal from one flat face in r²SCAN+rVV10 put 28 of 38 like pairs (74%) in the measured order, where the mark was 75% and chance gives 50%. Those cases rest on seven slabs, and no other ligand or sort of surface was tested. With two or more ligands on the atom, one search alone can miss a far lower form. "], "members": [{"member": "1", "note": "[Sn with 1 hfac] → [vacancy] + SnF₃(hfac). Its own record lists a doubt.", "r²SCAN+rVV10": 5.46, "HSE06-D3(BJ)": 5.18, "rev-vdW-DF2": 4.19, "RPBE": 1.36}, {"member": "2", "note": "[Sn with 2 hfac] → [vacancy] + SnF₂(hfac)₂. With 2 hfac, 2 of the surface's own O have changed site. That state's energy includes this, on which the methods can differ much. With 2 hfac, the Sn atom has moved 2.0 Å from its site, and is already partly removed. By a learned potential, the surface with 2 hfac on its Sn atom and 2 F fewer is metastable by about 1.1 eV. Its own record lists a doubt.", "r²SCAN+rVV10": 4.21, "HSE06-D3(BJ)": 3.97, "rev-vdW-DF2": 3.04, "RPBE": 0.07, "ωB97M-V": 4.35}, {"member": "3", "note": "[Sn with 3 hfac] → [vacancy] + SnF(hfac)₃. With 3 hfac, 2 of the surface's own O have changed site. That state's energy includes this, on which the methods can differ much. With 3 hfac, the Sn atom has moved 6.3 Å from its site, and is already partly removed. By a learned potential, the surface with 3 hfac on its Sn atom and 3 F fewer is metastable by about 1.4 eV. Its own record lists a doubt.", "r²SCAN+rVV10": 4.19, "HSE06-D3(BJ)": 3.76, "rev-vdW-DF2": 2.93, "RPBE": -0.69, "ωB97M-V": 4.39}, {"member": "4", "note": "[Sn with 4 hfac] → [vacancy] + Sn(hfac)₄. With 4 hfac, 2 of the surface's own O have changed site. That state's energy includes this, on which the methods can differ much. With 4 hfac, the Sn atom has moved 5.6 Å from its site, and is already partly removed. By a learned potential, the surface with 4 hfac on its Sn atom and 4 F fewer is metastable by about 0.6 eV. Its own record lists a doubt.", "r²SCAN+rVV10": 3.29, "HSE06-D3(BJ)": 2.49, "rev-vdW-DF2": 1.94, "ωB97M-V": 3.44}]}, {"quantity": "the energy of the whole removal from this site, in eV", "methods_and_checks": ["A model of a step in thermal atomic layer etching. Materials and reagents are varied systematically, so this pair needn't be a known or workable etch. Each value is the energy of its equation's right side less the left, so a large positive one is a very unfavourable step. What isn't in square brackets is a gas. Each gas is the one written molecule, though some would condense or form dimers, as those of Al and Ga do strongly. Plane-wave PAW DFT, with no zero-point terms. Learned potentials proposed the structures, r²SCAN+rVV10 converged them, and any other method is a single point on those. RPBE has no dispersion term, so can put a state that dispersion binds, as it does a large adsorbed molecule, far too high. This sort missed our check against the temperatures at which chlorosilanes and TiCl₄ begin to etch fluoride powders, which tests only an order. Over 17 cases, the energy of an atom's whole removal from one flat face in r²SCAN+rVV10 put 28 of 38 like pairs (74%) in the measured order, where the mark was 75% and chance gives 50%. Those cases rest on seven slabs, and no other ligand or sort of surface was tested. With two or more ligands on the atom, one search alone can miss a far lower form. "], "members": [{"member": "1", "note": "[surface] + Hhfac → [vacancy] + SnF₃(hfac) + HF. Its own record lists a doubt.", "r²SCAN+rVV10": 5.73, "HSE06-D3(BJ)": 5.57, "rev-vdW-DF2": 4.6, "RPBE": 2.8, "ωB97M-V": 5.79}, {"member": "2", "note": "[surface] + 2 Hhfac → [vacancy] + SnF₂(hfac)₂ + 2 HF. Its own record lists a doubt.", "r²SCAN+rVV10": 5.13, "HSE06-D3(BJ)": 5.06, "rev-vdW-DF2": 4.15, "RPBE": 2.74, "ωB97M-V": 5.19}, {"member": "3", "note": "[surface] + 3 Hhfac → [vacancy] + SnF(hfac)₃ + 3 HF. Its own record lists a doubt.", "r²SCAN+rVV10": 5.41, "HSE06-D3(BJ)": 5.41, "rev-vdW-DF2": 4.49, "RPBE": 3.42, "ωB97M-V": 5.45}, {"member": "4", "note": "[surface] + 4 Hhfac → [vacancy] + Sn(hfac)₄ + 4 HF. Its own record lists a doubt.", "r²SCAN+rVV10": 5.51, "HSE06-D3(BJ)": 5.64, "rev-vdW-DF2": 4.65, "RPBE": 4.24, "ωB97M-V": 5.52}], "agreement": {"margin": 0.03, "all methods but RPBE": {"on_each_member's_sign": {"agree": 4, "disagree": 0}, "on_each_pair's_order": {"agree": 5, "disagree": 1}}, "all methods": {"on_each_member's_sign": {"agree": 4, "disagree": 0}, "on_each_pair's_order": {"agree": 4, "disagree": 2}}, "HSE06-D3(BJ) against r²SCAN+rVV10": {"on_each_member's_sign": {"agree": 4, "disagree": 0}, "on_each_pair's_order": {"agree": 5, "disagree": 1}, "mean_difference": -0.025, "mean_absolute_difference_as_percent_of_the_mean_size": 1.7, "mean_absolute_difference_in_changes_between_members_as_percent_of_their_mean_size": 49.5}, "rev-vdW-DF2 against r²SCAN+rVV10": {"on_each_member's_sign": {"agree": 4, "disagree": 0}, "on_each_pair's_order": {"agree": 5, "disagree": 1}, "mean_difference": -0.972, "mean_absolute_difference_as_percent_of_the_mean_size": 17.9, "mean_absolute_difference_in_changes_between_members_as_percent_of_their_mean_size": 45.8}, "ωB97M-V against r²SCAN+rVV10": {"on_each_member's_sign": {"agree": 4, "disagree": 0}, "on_each_pair's_order": {"agree": 6, "disagree": 0}, "mean_difference": 0.0425, "mean_absolute_difference_as_percent_of_the_mean_size": 0.8, "mean_absolute_difference_in_changes_between_members_as_percent_of_their_mean_size": 8.9}, "RPBE against r²SCAN+rVV10": {"on_each_member's_sign": {"agree": 4, "disagree": 0}, "on_each_pair's_order": {"agree": 4, "disagree": 2}, "mean_difference": -2.15, "mean_absolute_difference_as_percent_of_the_mean_size": 39.4, "mean_absolute_difference_in_changes_between_members_as_percent_of_their_mean_size": 283.2}}}]}